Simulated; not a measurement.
{"formula": "NiPtCu2", "space_group": "C2/m", "property": "magnetic moments under pressure", "method": {"name": "r²SCAN, from cells of slightly less and more volume with the shape and atoms relaxed, at 0 K", "program": "dft", "known_error": "In our tests of r²SCAN on three strongly magnetic metals, the net moment's fall with pressure was within 12% of the measured one in two of them, but three times too small in YFe₂, and in 29 crystals whose d ln m/d ln V was 1 or more, another meta-GGA found no magnetic order in half, and typically differed by a factor of two in the rest."}, "notes": ["The values leave out spin–orbit coupling."], "caution": "The crystal's structure or ground state is in some doubt; see the notes after the results.", "values": {"log_moment_slope_with_log_volume": 11.1, "hydrostatic_bulk_modulus_GPa": 200}, "structure": {"cell": {"a": 8.574, "b": 2.646, "c": 4.416, "beta": 101.49}, "sites": [["Ni", "2a", 0, 0, 0], ["Pt", "2d", 0, 0.5, 0.5], ["Cu", "4i", 0.2539, 0, 0.7611]], "relaxed_in": "r²SCAN", "starting_structure": "a calculated one from the Alexandria database"}, "ground_state": {"method": "r²SCAN", "program": "dft", "energy_above_hull_meV_per_atom": 43, "magnetic_order": "antiferromagnetic", "kind_of_order_is_decided_in_this_method": false}, "notes_on_the_results": {"notes": ["With 2% less and more volume (steps of 0.02 in ln V), and the shape and atoms relaxed, in the same magnetic order, the pressure changes by +4.21 and −3.79 GPa, which is a bulk modulus of 200 GPa. Each 1% of volume changes a by 0.34%, b by 0.29% and c by 0.35%, and the angles too.", "The integral of the spin density's size, which is 0.09 μB per atom, changes by −23.22% when squeezed and by +21.00% when stretched, so d ln m/d ln V is 11.05.", "The remaining notes are on the crystal's structure and ground state.", "The magnetic order is undecided, since the lowest states are too close to rank with confidence. Only some starts reach its moments, and DFT often gives such a metal moments that the real one lacks, so this one's may not be real."]}, "run_times": {"this_property": ["r²SCAN relaxation in a fixed cell, 11 runs (8 atoms, 968 k-points, spin-polarised): from 56 s to 1.7 min (both of those: 2 steps) on 16 vCPUs, summing to 13 min."]}}